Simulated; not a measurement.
{"formula": "Ni4Pt3", "space_group": "Immm", "property": "relaxed structure and formation energy", "method": {"name": "r²SCAN", "program": "dft", "known_error": "On magnetic metals in our tests, it missed measured formation enthalpies by 0.08 eV per atom and volumes by 2% on average. Its competing phases and elements may have used one too. Put on one zero, their energies agreed within 0.13 meV per atom in nine of ten, but about one magnetic run in fifty ended in another state."}, "notes": ["A learned potential took the relaxation's first steps, and DFT finished it. No distortion of lower symmetry was looked for, except any that an order of spins or orbitals brings, so the crystal may be unstable against one.", "The values with spin–orbit coupling rest on a further run, with no atom moved and the spins started along c. All the others leave it out.", "The hull is built from a list of measured and predicted phases of these elements, in the same method. Most of those were relaxed by a learned potential and then loosely by DFT, which in a few left the potential's cell as it was.", "In our tests the cohesive energies of 22 transition metals missed by 0.4 eV per atom on average, and a compound carries its elements' errors in proportion.", "The states at the Fermi level are averaged over about 0.1 eV.", "A label such as Ni1 counts that element's sites, in the structure's order.", "The formation energy is relative to ferromagnetic fcc Ni and fcc Pt.", "Our list of phases has no other structure of this formula, so none was compared.", "r²SCAN can give a metal moments that are too large, or that the real one lacks, and can choose the wrong order."], "structure": {"cell": {"a": 2.695, "b": 3.571, "c": 18.591}, "sites": [["Ni", "4i", 0, 0, 0.283], ["Ni", "4i", 0, 0, 0.4267], ["Pt", "2a", 0, 0, 0], ["Pt", "4i", 0, 0, 0.1464]], "relaxed_in": "r²SCAN", "before_relaxation": {"source": "a calculated one from the Alexandria database", "space_group": "Immm", "cell": {"a": 2.693, "b": 3.64, "c": 18.719}, "sites": [["Ni", "4i", 0, 0, 0.2834], ["Ni", "4i", 0, 0, 0.4269], ["Pt", "2a", 0, 0, 0], ["Pt", "4i", 0, 0, 0.1462]]}}, "values": {"formation_energy_eV_per_atom": -0.113, "energy_above_hull_meV_per_atom": 6, "cohesive_energy_eV_per_atom": 5.21, "band_gap_eV": 0.0, "states_at_fermi_level_per_eV_per_atom": 1.02, "unenhanced_sommerfeld_coefficient_mJ_per_K2_per_mol_of_atoms": 2.41, "density_g_per_cm3": 15.22, "volume_Å3_per_atom": 12.78, "magnetic_order": "ferromagnetic", "kind_of_order_is_decided_in_this_method": true, "net_moment_μB_per_formula_unit": 4.58, "formation_energy_with_spin_orbit_eV_per_atom": -0.107, "band_gap_with_spin_orbit_eV": 0.0, "states_at_fermi_level_with_spin_orbit_per_eV_per_atom": 1.06, "dimensions_of_bonding": 3, "is_polar": false, "nearest_neighbours_Å": {"Ni–Pt": 2.54}, "neighbours": {"Ni1": "5 Pt (1 at 2.54 and 4 at 2.59 Å) and 7 Ni (4 at 2.55, 1 at 2.67 and 2 at 2.69 Å) [cuboctahedron]", "Ni2": "8 Pt at 2.62 Å and 4 Ni (1 at 2.67, 2 at 2.69 and 1 at 2.72 Å) [cuboctahedron]", "Pt1": "8 Ni at 2.62 Å and 4 Pt (2 at 2.69 and 2 at 2.72 Å) [cuboctahedron]", "Pt2": "9 Ni (1 at 2.54, 4 at 2.59 and 4 at 2.62 Å) and 3 Pt (2 at 2.69 and 1 at 2.72 Å) [cuboctahedron]"}, "lowest_mixture_of_other_formulas": [{"formula": "NiPt", "space_group": "P4/mmm", "share_of_atoms": 0.714, "formation_energy_eV_per_atom": -0.132, "structure_is_from": "the Materials Project"}, {"formula": "Ni3Pt", "space_group": "Pm-3m", "share_of_atoms": 0.286, "formation_energy_eV_per_atom": -0.09, "structure_is_from": "the Materials Project"}], "energy_above_that_mixture_meV_per_atom": 6}, "notes_on_the_results": {"notes": ["The relaxed crystal is itself among the listed phases, one from Alexandria."]}, "run_times": {"relaxation_and_ground_state": ["The learned potential PET-OMat, first guess at the structure, which DFT may not use (7 atoms): 7 s on 4 vCPUs (AMD EPYC).", "r²SCAN single point, 8 runs (7 atoms): from 9 s (100 k-points, spin-polarised) to 33 s (640 k-points, spin-polarised, light settings) on 4 vCPUs (AMD EPYC), summing to 2.8 min.", "r²SCAN single point, 23 runs (spin-polarised): from 12 s (14 atoms, 400 k-points, light settings) to 43 s (28 atoms, 160 k-points, light settings) on 16 vCPUs (AMD EPYC), summing to 7.8 min.", "r²SCAN relaxation, 4 runs (spin-polarised): from 9 s (7 atoms, 392 k-points, 5 steps) to 29 s (14 atoms, 252 k-points, 5 steps) on 16 vCPUs (AMD EPYC), summing to 76 s.", "r²SCAN single point, 5 runs (7 atoms, 640 k-points, spin-polarised, light settings): 28 to 56 s each on 4 vCPUs (AMD EPYC), summing to 3.4 min.", "r²SCAN single point, 4 runs (14 atoms, 320 k-points, spin-polarised, light settings): 42 s to 1.8 min each on 16 vCPUs (AMD EPYC), summing to 4.3 min.", "r²SCAN single point with band energies (7 atoms, 1,152 k-points, bands at 398 k-points, spin-polarised): 25 s on 16 vCPUs (AMD EPYC).", "r²SCAN single point with density of states (7 atoms, 288 k-points, 2,304-point k-mesh for the density of states, spin-polarised): 15 s on 16 vCPUs (AMD EPYC).", "r²SCAN+SOC single point with density of states (7 atoms, 288 k-points, 2,304-point k-mesh for the density of states): 2.1 min on 16 vCPUs (AMD EPYC).", "Together these used 4.7 vCPU-hours."]}}